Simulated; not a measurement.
{"formula": "Ba2LaAg5S6", "space_group": "C2/m", "property": "point defect", "of": {"defect": "N on S's site", "site": ["S", "4i", 0.1322, 0, 0.4477]}, "method": {"name": "DD-RSH-CAM supercell at one k-point, with the atoms held where r²SCAN left them after a search in PBEsol, and corrected for its size", "program": "VASP 6.6.1, with our DFT code for the band gap and the permittivities, and pydefect 0.10.1 for the correction", "known_error": "Four deep acceptors' levels were 0.4 to 1.2 eV deeper than measured."}, "notes": ["VASP then ran DD-RSH-CAM on four of the defect's structures and on the perfect cell, with the atoms held. Those are the states that were stable in r²SCAN or might become so, and the hybrid hasn't tested any other charge. The valence-band top is the perfect cell's highest level, moved by r²SCAN's step from its k-point to the true top, and the gap of 2.7 eV is DD-RSH-CAM's by our DFT code. DD-RSH-CAM's share of exact exchange falls from 100% at short range to 16% at long range, which is the inverse of the crystal's electronic permittivity, and is half way between at 0.4 Å.", "Only the nearest neighbours are listed, so longer bonds may be left out.", "The remaining notes are on the crystal's structure and ground state.", "r²SCAN puts Cu's and Ag's filled d levels too high, so such a compound's gap is typically 0.6 to 1.1 eV too narrow, and can close."], "caution": "Some of these results are doubtful; see the notes after them.", "structure": {"cell": {"a": 14.033, "b": 4.266, "c": 11.261, "beta": 94.75}, "sites": [["Ag", "2a", 0, 0, 0], ["Ag", "4i", 0.0195, 0, 0.2533], ["Ag", "4i", 0.3563, 0, 0.0358], ["Ba", "4i", 0.251, 0, 0.709], ["La", "2d", 0, 0.5, 0.5], ["S", "4i", 0.1322, 0, 0.4477], ["S", "4i", 0.1581, 0, 0.0996], ["S", "4i", 0.414, 0, 0.2574]], "relaxed_in": "r²SCAN", "starting_structure": "a measured one from the Crystallography Open Database"}, "values": {"host_band_gap_eV": 2.66, "stable_charges": [1, -1], "transition_levels": [{"charges": "+1/-1", "above_valence_band_eV": 0.85, "below_conduction_band_eV": 1.81}]}, "ground_state": {"method": "r²SCAN", "program": "our DFT code", "energy_above_hull_meV_per_atom": 0, "magnetic_order": "none"}, "notes_on_the_results": {"notes": ["Charges from +3 to −1 were calculated, in a supercell of 56 atoms whose images lie 9.5 Å apart. There, at one mean-value k-point, away from Γ, VASP relaxed 18 defect structures with PBEsol, and then, with r²SCAN, the best at each charge that the defect held. A relaxation stops, often at its first step in the second functional, once it is predicted to gain under 4 meV more in the first or 8 meV in the second, and that gain is counted. One that runs out of steps may have up to 50 meV left. The size correction (after Kumagai and Oba) uses a static permittivity of 13.2 to 14.9 by axis. Of three sites it is on the one that is lowest at a charge of −1, by 0.10 and 0.64 eV in PBEsol. Its other charges were started only there, and on another site its levels may differ.", "As the Fermi level rises through the gap, the defect's charge goes from +1 to −1. (+1/−1) lies 0.85 eV above the valence-band top and 1.81 eV below the conduction-band bottom. It takes more than one electron at once (negative U), and there the charge 0 lies 0.19 eV higher.", "Counting from the valence-band top, the study from r²SCAN's energies, in HSE06's gap of 2.3 eV, has (+1/−1) at 0.38 eV. That puts (+1/−1) 1.87 eV below HSE06's conduction-band bottom.", "At a charge of −1, it has 2 La at 2.29 Å, 1 Ag at 2.33 Å and 1 Ba at 3.19 Å, where S had 1 Ag at 2.59 Å, 2 La at 2.92 Å and 3 Ba at 3.26 to 3.29 Å (of which 2 Ba are now 3.60 to 3.66 Å away), and lies 0.5 Å off the site. At a charge of +1, it has 1 S at 1.77 Å, 2 La at 2.34 Å and 1 Ag at 2.38 Å, where S had 1 Ag at 2.59 Å, 2 La at 2.92 Å and 3 Ba at 3.26 to 3.29 Å (of which 3 Ba are now 4.19 to 4.90 Å away), and lies 1.9 Å off the site.", "Much of the conduction-band bottom lies on La, whose 4f levels r²SCAN misplaces, so the defect's levels are less sure than usual."]}, "run_times": {"this_property": ["Our DFT code, r²SCAN DFPT permittivity and Born charges with their ground state (14 atoms, 60 k-points, further k-points of its own for the field's response): 61 s on 16 vCPUs (AMD EPYC).", "Our DFT code, RPA@r²SCAN dielectric matrix at one q-point with its ground state (14 atoms, 3 k-points, 1,401 empty bands, 150 eV screening cutoff): 37 s on 16 vCPUs (AMD EPYC).", "Our DFT code, DD-RSH-CAM single point (14 atoms, 36 k-points): 2.0 min on 16 vCPUs (AMD EPYC).", "Our DFT code, DD-RSH-CAM's screened stand-in single point with band energies (14 atoms, 36 k-points, bands at 2 k-points): 3.7 min on 16 vCPUs (AMD EPYC).", "Our DFT code, r²SCAN single point (14 atoms, 36 k-points): 9 s on 4 vCPUs (AMD EPYC 9R45).", "Our DFT code, HSE06 single point with band energies (14 atoms, 36 k-points, bands at 2 k-points): 2.4 min on 16 vCPUs (AMD EPYC).", "Our DFT code, r²SCAN single point with band energies (14 atoms, 60 k-points, bands at 4 k-points): 10 s on 4 vCPUs (AMD EPYC).", "Our DFT code, r²SCAN DFPT Γ-point phonons, permittivity and Born charges with their ground state (14 atoms, 60 k-points, further k-points of its own for the field's response): 69 s on 16 vCPUs (AMD EPYC).", "pydefect, finite-size charge corrections, 25 runs: 2 to 3 s each on 4 vCPUs, summing to 58 s.", "Its runs, timed or not, include those on the perfect crystal, and the semilocal search for the defect's structures."]}}